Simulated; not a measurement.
{"formula": "HgC2NH8Br3", "space_group": "P2_1/m", "property": "spin–orbit splittings at the band edges", "method": {"name": "r²SCAN with spin–orbit coupling", "program": "dft", "known_error": "In our tests on 11 semiconductors with no atom heavier than tellurium, r²SCAN's split-off energies were typically 5% under the measured ones (in Carrier and Wei, arXiv:cond-mat/0403409), while its gaps are usually too narrow, and its spin splittings have had only one test against measurement (Sakano et al., arXiv:1205.3005)."}, "notes": ["The bands, and so the gap, were made self-consistent with spin–orbit coupling, with no atom moved.", "The crystal has an inversion, which with time reversal keeps every level twofold, so no band's spins are split.", "Coordinates of k are in the reciprocal axes of the conventional cell.", "The remaining notes are on the crystal's structure and ground state.", "In a crystal of molecules, the gap in r²SCAN+rVV10 was typically 35 to 45% narrower than by G₀W₀ in our tests."], "structure": {"cell": {"a": 6.727, "b": 6.365, "c": 10.047, "beta": 96.15}, "sites": [["N", "2e", 0.0887, 0.25, 0.2091], ["H", "2e", 0.2215, 0.25, 0.1672], ["H", "2e", 0.9657, 0.25, 0.5305], ["H", "4f", 0.0114, 0.1178, 0.1743], ["H", "4f", 0.1573, 0.6108, 0.6065], ["H", "4f", 0.2169, 0.1112, 0.3858], ["Hg", "2e", 0.4357, 0.25, 0.8633], ["C", "2e", 0.1267, 0.25, 0.3585], ["C", "2e", 0.9328, 0.25, 0.4217], ["Br", "2e", 0.0341, 0.25, 0.8686], ["Br", "2e", 0.5164, 0.25, 0.6276], ["Br", "2e", 0.5647, 0.25, 0.1145]], "relaxed_in": "r²SCAN+rVV10", "starting_structure": "a calculated one from the Materials Project"}, "values": {"r²SCAN_gap_without_the_coupling_eV": 3.05, "r²SCAN_gap_with_the_coupling_eV": 3.0, "valence_top_at": "near k = (0.08, 0.29, −0.5)", "conduction_bottom_at": "Γ", "valence_spin_splitting_meV": 0, "valence_spin_splitting_coefficient_α_eV_Å": 0, "conduction_spin_splitting_meV": 0, "conduction_spin_splitting_coefficient_α_eV_Å": 0}, "ground_state": {"method": "r²SCAN+rVV10", "program": "dft", "energy_above_hull_meV_per_atom": 30, "magnetic_order": "none"}, "notes_on_the_results": {"notes": ["Without the coupling, neither edge is a threefold level that lies clear of the other bands, so no split-off energy is given."]}, "run_times": {"this_property": ["r²SCAN single point, 2 runs (30 atoms): 12 s (24 k-points) and 21 s (90 k-points) on 4 vCPUs (Intel Xeon).", "r²SCAN single point with band energies (30 atoms, 24 k-points, bands at 61 k-points): 7 s on 16 vCPUs (AMD EPYC).", "r²SCAN single point with band energies (30 atoms, 24 k-points, bands at 20 k-points): 11 s on 4 vCPUs (AMD EPYC 9R45).", "r²SCAN+SOC single point with band energies (30 atoms, 24 k-points, with a search for the band edges over many further k-points): 22 s on 16 vCPUs (Intel Xeon).", "Together these used 11 vCPU-minutes."]}}